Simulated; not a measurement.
{"property": "core-level binding energies and their shifts (XPS)", "surface": "bare Ru(0001)", "species": "What this step leaves on the surface.", "step": "Dissociative adsorption, on bare Ru(0001): Ti(NMe₂)₄ dissociates at its bond to NMe₂", "equation": "Ti(NMe₂)₄ → Ti(NMe₂)₃* + NMe₂*", "notation": "A star marks what is bound to the surface. NMe₂ is dimethylamido.", "molecules": ["Ti(NMe₂)₄, tetrakis(dimethylamido)titanium (TDMAT)"], "structure_from": "r²SCAN+rVV10 in our DFT code relaxed it, after a search with a learned potential. In that functional the step's energy is -4.08 eV, where a negative one is downhill. That doesn't show that the step occurs, and the product may have lower forms.", "series": ["Core levels after a step on several surfaces: Ti(NMe₂)₄ dissociates at its bond to NMe₂, changing the surface", "Core levels after a step on bare Ru(0001): M(NMe₂)₄ dissociates at its bond to NMe₂, changing the central atom M", "Core levels after a step on bare Ru(0001): TiL₄ dissociates at its bond to L, changing the ligand L", "Core levels after a step on bare Ru(0001): Ti(NMe₂)₄ loses one NMe₂ after another, the first as it arrives from the gas, changing the number of ligands already lost"], "slab": "The slab was cut from the bulk crystal, with 4 atomic layers. The lowest 2 are held at the bulk's places. Here its cell has 64 Ru, Ti, 8 C, 4 N and 24 H in all, on 1.01 nm², which makes 0.99 of the added species per nm².", "definition": "A binding energy is the energy that takes one electron out of that atom's core shell, with the other electrons relaxed and the nuclei held, as in the main line of an X-ray photoelectron spectrum (XPS). It counts from the Fermi level. For a shift from a gas, the clean face's work function is added. A shift is this line less the other, so that a positive one is a higher binding energy. Its initial-state part is the change in the depth of the shell's Kohn–Sham level without a hole, and its final-state part is the rest, which is negative where the hole is better screened. Satellites, multiplets and vibrations are left out.", "method": "Plane-wave PAW DFT in VASP 6.6.1, in r²SCAN, RPBE and PBEsol, all on that one structure, with a cutoff of 450 eV, real-space projectors, Gaussian smearing of 0.15 eV, a shifted 3×3 mesh, and the Coulomb kernel cut off across the vacuum. The PAW files are Ru, Ti_sv, C, N_GW and H. Each energy is the difference of two self-consistent total energies, with and without the hole (ΔSCF). The hole is spherical and has no spin, and the rest of the core is frozen. The runs have no spin. The electron goes to the Fermi level. Our own classical correction, for a charge and its mirror image with the calculated dipole, takes out the repulsion of the hole's periodic images. Charges are Bader's, from critic2, and count the hole's own. They're only a rough guide to a shift, since a hole makes its atom's basin swell, and the border between two atoms of one element moves easily. So a species' gain of Bader electrons overstates what the hole draws from the slab, most of all where its atom is bonded to the surface. A bond here is a distance within about 0.4 Å of the sum of two covalent radii.", "scale": "The calculation gives only differences, so each functional is made to match one measured line of each element, which no shift depends on: Ti 2p3/2 at 453.8 eV from the Fermi level in titanium (as given by the X-Ray Data Booklet); N 1s at 405.52 eV in NH3 gas (as given by Jana and Herbert, 2023); C 1s at 290.84 eV in CH4 gas (as given by Wang and Chong, 2025); Ru 3d5/2 at 280 eV from the Fermi level in ruthenium (as given by the X-Ray Data Booklet).", "known_errors": "Our lab check was on faces of metals, clean and with atoms or small molecules. r²SCAN missed 19 measured shifts of the substrate's own top atoms by 0.07 eV on average, or 20% of their mean size (RPBE by 0.06 eV and PBEsol by 0.06 eV), and by 0.1 at most, and had the right sign in 15 of the 15 of 0.2 eV or more. It missed 34 binding energies by 0.20 eV on average, or 0.05% (RPBE by 0.26 eV and PBEsol by 0.27 eV), and by 0.7 at most. In a change of those from one species or surface to another it missed by 0.29 eV, or 23% of the changes' mean size. That met our own marks. It had no case like this one, with such a species on this sort of substrate, so these values' errors may be larger. A transition metal's own line in a compound is less sure: r²SCAN missed 6 measured shifts of Ti, Cr, Fe and Co between gases by 0.45 eV on average, or 18% (HSE06 by 0.30 eV). The scale of Ti is set in a metallic crystal, and carries over to other materials less well. On such scales r²SCAN's binding energies of gases were off from measurements by -0.1 to +0.1 eV for Sn, -1.2 to -0.3 eV for Ti, -1.1 to -0.3 eV for Cr, +0.3 to +0.4 eV for Fe and +0.2 to +0.9 eV for Co (at most 0.3%), and no other element was tested. A distance between such a line and another element's has that error too, and shifts between like compounds should be surer. On the molecules by which we chose the PAW files, r²SCAN's shifts differed on average from those of all-electron PySCF, whose whole core relaxes, by 0.09 eV for Ti (3%; 3 molecules; 0.10 eV in the final-state part alone), 0.04 eV for N (1%; 8 molecules; 0.02 eV in the final-state part alone), 0.05 eV for C (1%; 10 molecules; 0.03 eV in the final-state part alone) and 0.34 eV for Ru (5%; 3 molecules; 0.07 eV in the final-state part alone). In tests on Al, Cu or Ru, a line moved by 0.02 eV on average and 0.07 at most with the holes twice as far apart, at the same coverage (6 holes, in PBEsol); by 0.01 eV on average and 0.02 at most with a finer k-mesh (6 holes, in PBEsol); by 0.04 eV on average and 0.14 at most with a cutoff of 600 eV and exact projectors (6 holes, in r²SCAN). At the top of a tall species the holes' distance moved one by 0.11 eV. No thicker slab of a metal was tested. No shift of a surface species from a free molecule was checked against measurements, and such a one also has the error of the face's vacuum level. The lines are for this coverage, and include the field of the species in the other cells. In three PBEsol tests outside metals, a quarter of the coverage moved a line by 0.14 to 0.37 eV, or 14 to 27% of the species' change to the vacuum level. A line also depends on its structure: bonds 0.02 Å shorter moved one molecule's Hf 4f by 0.22 eV.", "substrate": {"about": "Its own lines are of a hole in a supercell of 96 atoms of the bulk crystal, at the slab's calculated lattice. The scales' crystals have lattices of their own, so even a pure metal's line can differ a little from the one that sets its scale.", "binding_energy_eV": {"Ru 3d5/2": {"r²SCAN": 279.99, "RPBE": 280.0, "PBEsol": 279.99}}, "clean_face's_work_function_eV": {"r²SCAN": 5.05, "RPBE": 4.87, "PBEsol": 5.17}, "work_function_with_the_species_in_r²SCAN_eV": 3.17}, "lines": [{"line": "Ti 2p3/2", "atom": "Ti1", "which_is": "Ti in C6H18N3Ti, bonded to 3 N, and to 3 Ru of the surface", "atoms_like_it_with_itself": 1, "bond_lengths_ang": {"N": [1.92, 2.04, 2.04], "surface Ru": [2.49, 2.72, 2.76]}, "height_over_the_clean_face's_outermost_heavy_atom_ang": 2.2, "doubt": "So cases with and without spin compare poorly.", "binding_energy_eV": {"RPBE": 454.54, "PBEsol": 454.49}, "shifts": [{"from": "free Ti(NMe2)4's Ti bonded to 4 N", "eV": {"RPBE": -0.99, "PBEsol": -0.64}, "initial-state_part_in_r²SCAN_eV": 1.84, "final-state_part_in_r²SCAN_eV": -2.77}], "in_r²SCAN": {"bader_charge_without_and_with_the_hole_e": [1.75, 1.38], "species'_gain_of_bader_electrons_with_the_hole": 1.16, "correction_for_the_hole's_images_already_included_eV": 0.0}}, {"line": "N 1s", "atom": "N2", "which_is": "N in C2H6N, bonded to 2 C, and to 2 Ru of the surface", "atoms_like_it_with_itself": 1, "bond_lengths_ang": {"C": [1.46, 1.46], "surface Ru": [2.11, 2.21]}, "height_over_the_clean_face's_outermost_heavy_atom_ang": 1.8, "binding_energy_eV": {"r²SCAN": 398.42, "RPBE": 398.48, "PBEsol": 398.66}, "shifts": [{"from": "free Ti(NMe2)4's N bonded to 2 C and Ti", "eV": {"r²SCAN": 0.64, "RPBE": 0.58, "PBEsol": 0.83}, "initial-state_part_in_r²SCAN_eV": 3.11, "final-state_part_in_r²SCAN_eV": -2.47}], "in_r²SCAN": {"bader_charge_without_and_with_the_hole_e": [-1.08, -1.13], "species'_gain_of_bader_electrons_with_the_hole": 0.72, "correction_for_the_hole's_images_already_included_eV": -0.01}}, {"line": "C 1s", "atom": "C3", "which_is": "C in C2H6N, bonded to 3 H and N", "atoms_like_it_with_itself": 2, "bond_lengths_ang": {"H": [1.1, 1.1, 1.1], "N": [1.46]}, "height_over_the_clean_face's_outermost_heavy_atom_ang": 2.7, "binding_energy_eV": {"r²SCAN": 285.25, "RPBE": 285.21, "PBEsol": 285.17}, "shifts": [{"from": "free Ti(NMe2)4's C bonded to 3 H and N (the mean of 8 such atoms, at 290.83 eV in r²SCAN, which lie from 290.77 to 290.88)", "eV": {"r²SCAN": -0.53, "RPBE": -0.67, "PBEsol": -0.45}, "initial-state_part_in_r²SCAN_eV": 1.9, "final-state_part_in_r²SCAN_eV": -2.43}], "in_r²SCAN": {"bader_charge_without_and_with_the_hole_e": [0.31, -0.75], "species'_gain_of_bader_electrons_with_the_hole": 0.64, "range_of_the_like_atoms'_initial-state_shifts_from_this_one_eV": [0.0, 0.28], "correction_for_the_hole's_images_already_included_eV": -0.01}}, {"line": "N 1s", "atom": "N4", "which_is": "N in C6H18N3Ti, bonded to 2 C and Ti, and to Ru of the surface", "atoms_like_it_with_itself": 2, "bond_lengths_ang": {"C": [1.46, 1.46], "Ti": [2.04], "surface Ru": [2.19]}, "height_over_the_clean_face's_outermost_heavy_atom_ang": 2.3, "binding_energy_eV": {"r²SCAN": 398.48, "RPBE": 398.5, "PBEsol": 398.64}, "shifts": [{"from": "free Ti(NMe2)4's N bonded to 2 C and Ti", "eV": {"r²SCAN": 0.7, "RPBE": 0.6, "PBEsol": 0.82}, "initial-state_part_in_r²SCAN_eV": 2.85, "final-state_part_in_r²SCAN_eV": -2.15}], "in_r²SCAN": {"bader_charge_without_and_with_the_hole_e": [-1.21, -1.19], "species'_gain_of_bader_electrons_with_the_hole": 0.71, "correction_for_the_hole's_images_already_included_eV": -0.01}}, {"line": "N 1s", "atom": "N5", "which_is": "N in C6H18N3Ti, bonded to 2 C and Ti", "atoms_like_it_with_itself": 1, "bond_lengths_ang": {"C": [1.44, 1.45], "Ti": [1.92]}, "height_over_the_clean_face's_outermost_heavy_atom_ang": 3.6, "doubt": "With a hole in every cell the work function is under 2 eV, so the species probably draws too many electrons. In one such test, putting the holes twice as far apart cut those by 30%, and the line by 0.11 eV.", "binding_energy_eV": {"r²SCAN": 397.81, "RPBE": 397.79, "PBEsol": 397.93}, "shifts": [{"from": "free Ti(NMe2)4's N bonded to 2 C and Ti", "eV": {"r²SCAN": 0.03, "RPBE": -0.11, "PBEsol": 0.11}, "initial-state_part_in_r²SCAN_eV": 1.81, "final-state_part_in_r²SCAN_eV": -1.78}], "in_r²SCAN": {"bader_charge_without_and_with_the_hole_e": [-1.26, -1.19], "species'_gain_of_bader_electrons_with_the_hole": 0.75, "correction_for_the_hole's_images_already_included_eV": -0.07}}, {"line": "C 1s", "atom": "C6", "which_is": "C in C6H18N3Ti, bonded to 3 H and N", "atoms_like_it_with_itself": 1, "bond_lengths_ang": {"H": [1.09, 1.1, 1.1], "N": [1.44]}, "height_over_the_clean_face's_outermost_heavy_atom_ang": 3.8, "doubt": "With a hole in every cell the work function is under 2 eV, so the species probably draws too many electrons. In one such test, putting the holes twice as far apart cut those by 30%, and the line by 0.11 eV.", "binding_energy_eV": {"r²SCAN": 285.56, "RPBE": 285.51, "PBEsol": 285.45}, "shifts": [{"from": "free Ti(NMe2)4's C bonded to 3 H and N (the mean of 8 such atoms, at 290.83 eV in r²SCAN, which lie from 290.77 to 290.88)", "eV": {"r²SCAN": -0.22, "RPBE": -0.37, "PBEsol": -0.17}, "initial-state_part_in_r²SCAN_eV": 1.55, "final-state_part_in_r²SCAN_eV": -1.77}], "in_r²SCAN": {"bader_charge_without_and_with_the_hole_e": [0.39, -0.75], "species'_gain_of_bader_electrons_with_the_hole": 0.66, "correction_for_the_hole's_images_already_included_eV": -0.07}}, {"line": "C 1s", "atom": "C7", "which_is": "C in C6H18N3Ti, bonded to 3 H and N", "atoms_like_it_with_itself": 5, "bond_lengths_ang": {"H": [1.09, 1.1, 1.1], "N": [1.46]}, "height_over_the_clean_face's_outermost_heavy_atom_ang": 2.8, "binding_energy_eV": {"r²SCAN": 285.43, "RPBE": 285.36, "PBEsol": 285.31}, "shifts": [{"from": "free Ti(NMe2)4's C bonded to 3 H and N (the mean of 8 such atoms, at 290.83 eV in r²SCAN, which lie from 290.77 to 290.88)", "eV": {"r²SCAN": -0.35, "RPBE": -0.52, "PBEsol": -0.32}, "initial-state_part_in_r²SCAN_eV": 1.99, "final-state_part_in_r²SCAN_eV": -2.34}], "in_r²SCAN": {"bader_charge_without_and_with_the_hole_e": [0.33, -0.79], "species'_gain_of_bader_electrons_with_the_hole": 0.62, "range_of_the_like_atoms'_initial-state_shifts_from_this_one_eV": [-0.08, 0.1], "correction_for_the_hole's_images_already_included_eV": -0.02}}, {"line": "Ru 3d5/2", "atom": "Ru8", "which_is": "surface Ru bonded to 9 Ru, and to N and Ti of the species", "atoms_like_it_with_itself": 2, "bond_lengths_ang": {"Ru": "2.64 to 2.86", "species N": [2.18], "species Ti": [2.72]}, "height_over_the_clean_face's_outermost_heavy_atom_ang": 0.1, "binding_energy_eV": {"r²SCAN": 279.83, "RPBE": 279.84, "PBEsol": 279.86}, "shifts": [{"from": "the substrate's own line", "eV": {"r²SCAN": -0.17, "RPBE": -0.16, "PBEsol": -0.14}, "initial-state_part_in_r²SCAN_eV": -0.19, "final-state_part_in_r²SCAN_eV": 0.02}], "in_r²SCAN": {"bader_charge_without_and_with_the_hole_e": [0.02, -0.25], "correction_for_the_hole's_images_already_included_eV": 0.0}}, {"line": "Ru 3d5/2", "atom": "Ru9", "which_is": "surface Ru bonded to 9 Ru, and to N of the species", "atoms_like_it_with_itself": 2, "bond_lengths_ang": {"Ru": "2.58 to 2.81", "species N": [2.21]}, "height_over_the_clean_face's_outermost_heavy_atom_ang": 0.1, "binding_energy_eV": {"r²SCAN": 279.75, "RPBE": 279.76, "PBEsol": 279.79}, "shifts": [{"from": "the substrate's own line", "eV": {"r²SCAN": -0.24, "RPBE": -0.23, "PBEsol": -0.2}, "initial-state_part_in_r²SCAN_eV": -0.19, "final-state_part_in_r²SCAN_eV": -0.05}], "in_r²SCAN": {"bader_charge_without_and_with_the_hole_e": [0.12, -0.16], "range_of_the_like_atoms'_initial-state_shifts_from_this_one_eV": [0.0, 0.06], "correction_for_the_hole's_images_already_included_eV": 0.0}}, {"line": "Ru 3d5/2", "atom": "Ru10", "which_is": "surface Ru bonded to 9 Ru, and to Ti of the species", "atoms_like_it_with_itself": 1, "bond_lengths_ang": {"Ru": "2.61 to 2.80", "species Ti": [2.49]}, "height_over_the_clean_face's_outermost_heavy_atom_ang": 0.0, "binding_energy_eV": {"r²SCAN": 279.57, "RPBE": 279.58, "PBEsol": 279.59}, "shifts": [{"from": "the substrate's own line", "eV": {"r²SCAN": -0.42, "RPBE": -0.42, "PBEsol": -0.41}, "initial-state_part_in_r²SCAN_eV": -0.44, "final-state_part_in_r²SCAN_eV": 0.02}], "in_r²SCAN": {"bader_charge_without_and_with_the_hole_e": [-0.33, -0.57], "correction_for_the_hole's_images_already_included_eV": 0.0}}], "agreement_of_the_functionals": {"shifts_whose_sign_they_agree_on": 9, "shifts_whose_sign_they_disagree_on": 1, "their_mean_span": "0.17 eV, or 41% of the shifts' mean size"}, "clean_face's_top_atoms'_binding_energies_in_r²SCAN_eV": ["Ru bonded to 9 Ru, 0.0 Å deep: 279.65", "Ru bonded to 12 Ru, 2.0 Å deep: 280.16"], "structure": {"about": "In Å, with z along the outward normal. The atoms with lines are numbered, and the rest of the species and the slab's nearest atoms follow.", "cell_ang": [[10.788, 0.0, 0.0], [-5.394, 9.343, 0.0], [0.0, 0.0, 22.0]], "atoms": ["Ti1 0.00 0.00 0.00", "N2 0.42 -4.31 -0.39", "C3 1.45 -3.82 0.52", "N4 -1.90 -0.73 0.12", "N5 1.14 -0.50 1.46", "C6 2.55 -0.76 1.64", "C7 -3.05 -0.02 0.67", "Ru8 -0.25 1.78 -2.04", "Ru9 -0.23 -3.07 -2.11", "Ru10 1.09 -0.66 -2.13", "C -0.54 -5.05 0.41", "H 2.24 -3.25 0.00", "H 1.02 -3.13 1.27", "H 1.95 -4.65 1.04", "H -0.86 -4.48 1.30", "H -0.13 -6.01 0.75", "H -1.48 -5.28 -0.13", "C 0.45 -0.37 2.73", "H 2.73 -1.68 2.22", "H 3.04 -0.88 0.66", "H 3.05 0.07 2.17", "H -0.60 -0.09 2.58", "H 0.90 0.40 3.37", "H 0.45 -1.31 3.30", "C 1.24 2.55 0.60", "N -0.04 2.03 0.12", "C -1.08 2.81 0.78", "H 2.09 1.97 0.21", "H 1.28 2.51 1.70", "H 1.38 3.60 0.29", "H -2.07 2.52 0.44", "H -1.02 2.69 1.88", "H -0.96 3.88 0.55", "C -1.89 -2.06 0.72", "H -0.97 -2.58 0.47", "H -1.98 -1.99 1.82", "H -2.73 -2.67 0.35", "H -3.17 0.97 0.22", "H -3.98 -0.58 0.45", "H -2.97 0.09 1.76", "Ru -1.66 -5.34 -2.21", "Ru 1.06 -5.30 -2.14", "Ru -1.70 -0.68 -2.07", "Ru 2.46 -2.96 -2.21", "Ru 2.44 1.66 -2.20", "Ru -3.00 1.70 -2.19", "Ru 1.06 4.06 -2.20", "Ru -3.00 -3.00 -2.19", "Ru -0.27 -4.55 -4.25", "Ru 1.06 -2.21 -4.25", "Ru -0.28 0.12 -4.21", "Ru 2.41 0.13 -4.25", "Ru 1.07 2.45 -4.23", "Ru -1.63 4.04 -2.20", "Ru -1.61 -2.20 -4.21", "Ru -1.62 2.45 -4.22", "Ru 3.75 -0.64 -2.18", "Ru -4.36 -0.66 -2.20", "Ru -5.67 1.65 -2.20"]}, "run_times": ["the ground state of a slab in VASP, in PBEsol and then RPBE and then r²SCAN (101 atoms): 1,437 s on 16 vCPUs (AMD EPYC).", "a core hole of a slab in VASP, in PBEsol and then RPBE and then r²SCAN, 10 runs (101 atoms): 1,413 to 4,383 s each on 16 vCPUs (AMD EPYC, Intel Xeon)."]}